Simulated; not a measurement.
{"formula": "NiTe2", "space_group": "P-3m1", "property": "sound speeds, the Debye temperature, and rough estimates of the thermal conductivity", "method": {"name": "Christoffel's equation for sound, starting from the crystal as relaxed in PBEsol", "program": "dft", "run_in": "PBEsol", "by_quantity": ["Debye temperature, longitudinal speed of sound, transverse speed of sound: PBEsol, from the elastic constants"], "in_general": "The elastic constants, from strained cells in the ground state's own method, give the speeds and the Debye temperature. Cahill's model gives the conductivity of a glass, and Slack's formula a rough one for the crystal, with no scattering calculated and the anharmonicity guessed from Poisson's ratio. In our test on 51 measured crystals, with r²SCAN's elastic constants, Slack's was typically off by a factor of 2.6, either way. The ground state's own program gives the stresses. Our own scripts fit the elastic constants to them, and apply the published formulas.", "caveats": ["PBEsol has no long-range dispersion forces, so any speed that rests on contacts between neutral layers, chains or molecules is unsure."]}, "notes": ["PBEsol has no long-range dispersion forces, so any speed that rests on contacts between neutral layers, chains or molecules is unsure."], "values": {"longitudinal_sound_speed_of_a_polycrystal_in_km/s": 3.7, "shear_sound_speed_of_a_polycrystal_in_km/s": 2.02, "Debye_mean_of_the_sound_speeds_in_km/s": 2.2, "highest_sound_speed_in_any_direction_in_km/s": 4.26, "lowest_sound_speed_in_any_direction_in_km/s": 1.65, "acoustic_impedance_of_a_polycrystal_in_MRayl": 29.5, "Debye_temperature_from_the_elastic_constants_in_K": 235, "least_lattice_thermal_conductivity_at_300_K_by_Cahill's_model_in_W/(m_K)": 0.53, "lattice_thermal_conductivity_at_300_K_by_Slack's_formula_in_W/(m_K)": null}, "structure": {"cell": {"a": 3.834, "c": 5.137}, "sites": [["Ni", "1a", 0, 0, 0], ["Te", "2d", "1/3", "2/3", 0.2515]], "relaxed_in": "PBEsol", "starting_structure": "a measured one from the Crystallography Open Database"}, "notes_on_the_results": {"notes": ["Sound, from the elastic constants by the DFT code's PBEsol: in a polycrystal 3.70 km/s lengthwise and 2.02 in shear, from a bulk modulus of 65.7 GPa, a shear modulus of 32.5 GPa and a density of 7.97 g/cm³. Its acoustic impedance is 29.5 MRayl.", "The three waves' speeds in km/s are 4.20, 2.51 and 1.65 along a; 3.14, 1.83 and 1.83 along c. Over all directions they range from 1.65 to 4.26.", "Debye temperature: 235 K, from a mean speed of 2.20 km/s, which is over the single crystal's directions and weights the slowest waves most.", "Cahill's model gives 0.53 W/(m K) at 300 K for the conductivity that its lattice would have as a glass, which is roughly the least that it could have.", "In PBEsol it is a metal, whose electrons carry and scatter heat, so Slack's estimate is left out."]}, "run_times": {"this_calculation": ["PBEsol relaxation in a fixed cell for the elastic constants, 4 runs (3 atoms, 5,415 k-points): from 34 s to 2.3 min (both of those: 5 steps) on 16 vCPUs, summing to 5.8 min."]}}